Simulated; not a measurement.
{"formula": "MgIn6Sn2", "space_group": "P-3m1", "property": "orbital make-up of the electronic states", "method": {"name": "r²SCAN, with Löwdin's projections of the states", "program": "our DFT code", "known_error": "In our tests on 61 crystals, our DFT code and VASP agreed within 0.05 eV on a centre and 1 point on a share nine times in ten, but another choice of orbitals often changes a share by 10 to 60% of itself, and typically moves a centre by 0.1 eV, or by 0.3 for an early metal's d and 0.7 for a metal's p."}, "notes": ["Our DFT code projects the states on free atoms' orbitals, made orthogonal by Löwdin's method, and our own script averages over energy, so counts and shares are approximate.", "A shell's centre is the mean energy of the middle 80% of its filled states, over all its element's atoms, and its marks are the means around their 10% and 90% points. Its count includes its share of the bonds, so a formally empty shell has one too.", "Energies are from the Fermi level, and states are counted down to −17 eV. A shell may have gaps between its marks, so its centre is a mean and needn't be a level. Weight in a distant band can pull a mark far out, and the centre too.", "Densities of states are of both spins, and are converged to about 5%, except beside narrow peaks and in dips. Those at the Fermi level are averaged over about 0.1 eV, so beside a steep edge they take in its tail.", "The rest of the states lies in shells that aren't named, such as most elements' outer s, or in no orbital, as between the atoms. Most metals' empty p shells aren't projected on, so their neighbours' counts and shares take in part of that weight.", "These states are calculated without spin–orbit coupling, which would split In 5p and Sn 5p.", "The remaining notes are on the crystal's structure and ground state.", "r²SCAN puts grey tin, the reference for Sn, about 0.1 eV per atom too far below white tin, the metal (against the real difference in Mehl et al., arXiv:2010.07168). So a metal's formation energy can be about 0.1 eV too high for each Sn atom, as our fit to measured intermetallics also finds, with a wide scatter. That changes its energy above the hull only where elemental Sn is a competing phase."], "values": {"filled_shells": {"In 5s": {"electrons_per_atom": 1.4, "centre_eV": -4.53, "lower_mark_eV": -8.4, "upper_mark_eV": -1.0}, "In 5p": {"electrons_per_atom": 1.8, "centre_eV": -3.58, "lower_mark_eV": -8.3, "upper_mark_eV": -0.6}, "Sn 5s": {"electrons_per_atom": 1.5, "centre_eV": -6.88, "lower_mark_eV": -9.5, "upper_mark_eV": -2.3}, "Sn 5p": {"electrons_per_atom": 2.7, "centre_eV": -3.04, "lower_mark_eV": -6.7, "upper_mark_eV": -0.5}}, "states_at_the_fermi_level_per_eV_per_atom": 0.33, "mean_states_per_eV_per_atom_in_ranges_from_the_fermi_level": {"−1.5 to 0 eV": 0.46, "−0.3 to 0 eV": null, "0 to 0.3 eV": 0.34, "0 to 1.5 eV": 0.45}, "shares_at_the_fermi_level_percent": {"In 5p": 47, "Sn 5p": 22, "In 5s": 19, "Sn 5s": 3, "the rest": 8}, "states_at_the_fermi_level_per_eV_per_atom_of_its_element": {"In 5s": 0.096, "In 5p": 0.23, "Sn 5s": 0.051, "Sn 5p": 0.33}}, "structure": {"cell": {"a": 5.309, "c": 9.747}, "sites": [["Mg", "1a", 0, 0, 0], ["In", "2c", 0, 0, 0.3312], ["In", "2d", "1/3", "2/3", 0.1409], ["In", "2d", "1/3", "2/3", 0.5144], ["Sn", "2d", "1/3", "2/3", 0.8261]], "relaxed_in": "r²SCAN", "starting_structure": "a calculated one from the Alexandria database"}, "ground_state": {"method": "r²SCAN", "program": "our DFT code", "energy_above_hull_meV_per_atom": 92, "magnetic_order": "none"}, "notes_on_the_results": {"notes": ["No value is given for the mean density of states from −0.3 to 0 eV, since the k-mesh may be too coarse for it.", "Within 1.5 eV of the Fermi level the density of states, per eV and atom and averaged over about 0.1 eV, is highest (0.53) at +0.60 eV. Within 1.5 eV of the Fermi level it is lowest (0.33) at the Fermi level."]}, "run_times": {"this_property": ["Our DFT code, r²SCAN single point with density of states (9 atoms, 256 k-points, 1,372-point k-mesh for the density of states): 18 s on 16 vCPUs (AMD EPYC)."]}}